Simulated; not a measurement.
{"material": "amorphous Sr₀.₉Mg₀.₁O₁ on GaN", "family": "amorphous insulators on GaN and silicon carbide", "design": {"channel": "GaN", "host": "Sr", "guest": "Mg", "share": 0.1, "nitrogen": 0}, "what": "one cell of amorphous Sr₀.₉Mg₀.₁O₁", "formula": "Mg5Sr46O51", "method": "Quenched from the melt with the learned potential PET-MAD, which also gave the vibrations, and relaxed with its cell in r²SCAN (our DFT code). The gap with vibrations is from one snapshot, so its difference from the gap at rest is noisy. A gap is at Γ. It passes over one filled level for every 20 anions, and up to as many empty ones that are spread over fewer than ten atoms. Our DFT code is version 0.2.0, and VASP is version 6.6.1, in our patched build r10. PET-MAD gives forces in two ways, as the gradient of its energy and by a quicker direct prediction, which needn't agree with it. This cell was quenched with the gradient, and the glasses in the method's own check against measurements with the direct forces. The optical permittivity is from r²SCAN in VASP.", "check_against_measurements": {"summary": "Barriers for holes were compared with 18 photoemission values from three groups, mostly of simple oxides on GaN. A change of insulator within one group's values was 0.63 eV off, against 1.03 eV for predicting no change, but among the metal oxides alone it was hardly better than predicting no change. Barriers for electrons failed the same check (1.6 eV off, no better than no change), and oxynitrides, the interface's own dipole and the other properties are unchecked.", "properties": {"barrier for holes": {"bar": "missed, with an error in a change of 0.63 eV, where 0.5 was allowed and predicting no change gives 1.03", "least_change_taken_as_resolved": "0.65 eV"}}, "failed": {"barrier for electrons": "an error in a change of 1.63 eV, against a bar of 0.50 and 1.60 for predicting no change"}}, "known_limit": "Against 12 measured cases on GaN and SiC, ten of this method's conduction edges were within about 0.8 eV, as often high as low. MgO's was about 3 eV too low, and that of an oxide of Al and Ti 1.5 eV too high. So a change in the barrier for electrons between insulators was no better than predicting none.", "caveats": ["By our own rule, a cell is partly crystallised if its cations' strongest Bragg peak is over half a perfect crystal's. Glassy ones have 0.15 to 0.4 of it, and some lie between.", "The hybrid's gaps of these glasses can miss those of real films by about 2 eV either way. Silica's is 9.9 eV against a measured 8.9 (Afanas'ev and Stesmans, 2000), and MgO's barriers on GaN are 2.3 eV for holes and 0.1 for electrons, against a measured 1.2 and 2.8 (Supardan and colleagues, 2019)."], "quench_ps": 13.8, "partly_crystallised": false, "density_g_cm3": 4.136, "optical_permittivity_zz": 3.284, "gap_ev": {"r2scan": 2.488, "hse06": 3.423, "dielectric_dependent_pbe0": 4.597, "dielectric_dependent_pbe0_with_vibrations": 4.577}, "cations": {"Mg": {"anions_around": 4.2, "median_bond_angstrom": 2.005}, "Sr": {"anions_around": 5.087, "median_bond_angstrom": 2.505}}, "largest_force_left_ev_angstrom": 0.054, "structure_from_learned_potential": {"lattice_angstrom": [[12.618, 0.0, 0.0], [0.0, 12.618, 0.0], [0.0, 0.0, 12.618]], "sites_fractional": [["Mg", 0.9734, 0.2785, 0.5469], ["Sr", 0.7809, 0.5342, 0.8631], ["O", 0.4994, 0.6026, 0.2457], ["Sr", 0.846, 0.7142, 0.1423], ["Sr", 0.7056, 0.4579, 0.5826], ["O", 0.7523, 0.06, 0.3134], ["O", 0.3252, 0.5006, 0.553], ["Sr", 0.3708, 0.6804, 0.9695], ["O", 0.8597, 0.613, 0.7126], ["Sr", 0.0315, 0.0368, 0.7358], ["Mg", 0.882, 0.1827, 0.9566], ["O", 0.7681, 0.5427, 0.1848], ["O", 0.543, 0.1288, 0.1391], ["Sr", 0.7237, 0.7971, 0.9284], ["Sr", 0.33, 0.1175, 0.2671], ["Sr", 0.1298, 0.2133, 0.011], ["Sr", 0.5788, 0.0307, 0.8233], ["Sr", 0.135, 0.8633, 0.4891], ["O", 0.4644, 0.9987, 0.645], ["O", 0.8799, 0.3474, 0.6538], ["Sr", 0.5546, 0.6299, 0.7449], ["O", 0.8357, 0.5328, 0.4587], ["O", 0.6149, 0.3239, 0.4682], ["O", 0.7196, 0.0927, 0.6668], ["O", 0.2029, 0.5207, 0.2856], ["Sr", 0.8967, 0.3974, 0.0943], ["O", 0.6422, 0.4481, 0.7613], ["O", 0.8247, 0.3381, 0.9201], ["Mg", 0.1077, 0.5177, 0.1596], ["O", 0.5269, 0.2114, 0.7897], ["Sr", 0.9958, 0.3532, 0.8129], ["Sr", 0.8195, 0.3877, 0.3374], ["O", 0.0086, 0.174, 0.8647], ["Sr", 0.3334, 0.8905, 0.7401], ["Sr", 0.9787, 0.7419, 0.7756], ["O", 0.0499, 0.6727, 0.1684], ["O", 0.6867, 0.8395, 0.1234], ["Sr", 0.5514, 0.1584, 0.5883], ["O", 0.7403, 0.111, 0.9487], ["Sr", 0.2643, 0.9338, 0.0077], ["Sr", 0.3398, 0.156, 0.7581], ["O", 0.912, 0.8953, 0.7186], ["O", 0.1415, 0.4748, 0.7333], ["O", 0.8202, 0.7391, 0.3368], ["Sr", 0.4081, 0.1738, 0.0114], ["Sr", 0.9019, 0.1509, 0.2479], ["O", 0.6219, 0.6408, 0.9314], ["O", 0.2862, 0.2763, 0.8991], ["O", 0.5022, 0.3843, 0.043], ["Sr", 0.4832, 0.389, 0.8476], ["Sr", 0.7087, 0.8866, 0.3549], ["Sr", 0.3895, 0.9538, 0.464], ["Sr", 0.2334, 0.4525, 0.9097], ["Sr", 0.8297, 0.0896, 0.5067], ["Sr", 0.3637, 0.4558, 0.1923], ["O", 0.2661, 0.7455, 0.4199], ["Sr", 0.4091, 0.3333, 0.461], ["O", 0.4602, 0.1263, 0.4179], ["O", 0.9307, 0.2488, 0.401], ["Sr", 0.8295, 0.7235, 0.5501], ["O", 0.6262, 0.6405, 0.5469], ["O", 0.6615, 0.8642, 0.7658], ["O", 0.7577, 0.9044, 0.5345], ["O", 0.1002, 0.3735, 0.5222], ["Sr", 0.9645, 0.6186, 0.3407], ["O", 0.526, 0.8302, 0.3928], ["O", 0.3866, 0.5527, 0.8288], ["Sr", 0.6097, 0.1943, 0.3124], ["Sr", 0.6568, 0.2674, 0.042], ["Sr", 0.7327, 0.2592, 0.7661], ["Sr", 0.0804, 0.6557, 0.9851], ["O", 0.4174, 0.7417, 0.6508], ["O", 0.2205, 0.0117, 0.3889], ["O", 0.7554, 0.2738, 0.1971], ["Sr", 0.2371, 0.711, 0.2273], ["O", 0.8942, 0.7024, 0.9469], ["O", 0.3084, 0.302, 0.299], ["O", 0.9597, 0.2088, 0.0867], ["O", 0.306, 0.2615, 0.6062], ["O", 0.1978, 0.9787, 0.6421], ["Sr", 0.4392, 0.6622, 0.4699], ["Mg", 0.2228, 0.3923, 0.6203], ["Mg", 0.7717, 0.9438, 0.6867], ["Sr", 0.9759, 0.5121, 0.6039], ["O", 0.0628, 0.4545, 0.006], ["O", 0.3515, 0.8097, 0.1115], ["O", 0.9936, 0.4451, 0.2486], ["O", 0.0023, 0.1317, 0.5827], ["O", 0.254, 0.0984, 0.0918], ["O", 0.2528, 0.5711, 0.0697], ["Sr", 0.5109, 0.7936, 0.2048], ["Sr", 0.578, 0.8439, 0.5951], ["O", 0.3883, 0.0089, 0.8891], ["Sr", 0.6037, 0.5402, 0.0936], ["Sr", 0.1193, 0.3414, 0.3365], ["Sr", 0.187, 0.5781, 0.4587], ["Sr", 0.1828, 0.134, 0.5248], ["Sr", 0.6801, 0.6113, 0.3547], ["Sr", 0.6972, 0.0273, 0.1175], ["Sr", 0.273, 0.6263, 0.7059], ["O", 0.2127, 0.7569, 0.8676], ["O", 0.0343, 0.6875, 0.5226]]}, "structure_after_r2scan": {"lattice_angstrom": [[12.424, -0.341, 0.492], [-0.341, 12.657, -0.3], [0.492, -0.3, 12.721]], "sites_fractional": [["Mg", 0.984, 0.2735, 0.5528], ["Sr", 0.7773, 0.5415, 0.8689], ["O", 0.5046, 0.6033, 0.2547], ["Sr", 0.8515, 0.7089, 0.1308], ["Sr", 0.6947, 0.4649, 0.5877], ["O", 0.7498, 0.0582, 0.3239], ["O", 0.3264, 0.5094, 0.5498], ["Sr", 0.3857, 0.6888, 0.9662], ["O", 0.8346, 0.6206, 0.7054], ["Sr", 0.0277, 0.038, 0.7351], ["Mg", 0.8684, 0.177, 0.9456], ["O", 0.7589, 0.537, 0.1439], ["O", 0.5266, 0.1313, 0.1502], ["Sr", 0.7458, 0.8167, 0.9148], ["Sr", 0.331, 0.1202, 0.2642], ["Sr", 0.1191, 0.2073, 0.0087], ["Sr", 0.5727, 0.0347, 0.8205], ["Sr", 0.1301, 0.8626, 0.486], ["O", 0.4595, 0.0036, 0.6403], ["O", 0.8825, 0.3436, 0.6573], ["Sr", 0.5717, 0.6552, 0.7429], ["O", 0.8402, 0.5215, 0.4577], ["O", 0.6235, 0.3232, 0.4683], ["O", 0.7151, 0.0838, 0.6648], ["O", 0.1896, 0.5283, 0.2853], ["Sr", 0.8865, 0.3905, 0.0984], ["O", 0.6486, 0.4453, 0.768], ["O", 0.8188, 0.3313, 0.9231], ["Mg", 0.1092, 0.5135, 0.1498], ["O", 0.5229, 0.214, 0.7814], ["Sr", 0.9956, 0.3564, 0.8184], ["Sr", 0.8209, 0.3575, 0.365], ["O", 0.0084, 0.1791, 0.858], ["Sr", 0.3259, 0.8931, 0.7398], ["Sr", 0.9752, 0.7431, 0.7543], ["O", 0.0512, 0.6662, 0.1586], ["O", 0.7042, 0.8476, 0.1304], ["Sr", 0.5541, 0.1621, 0.5901], ["O", 0.7196, 0.1082, 0.946], ["Sr", 0.2684, 0.9313, 0.0196], ["Sr", 0.3341, 0.1594, 0.7588], ["O", 0.8922, 0.8998, 0.7647], ["O", 0.1394, 0.4851, 0.7428], ["O", 0.821, 0.7148, 0.3253], ["Sr", 0.402, 0.1812, 0.012], ["Sr", 0.9044, 0.1457, 0.2457], ["O", 0.6238, 0.6602, 0.9295], ["O", 0.2868, 0.2763, 0.9075], ["O", 0.4998, 0.3832, 0.0435], ["Sr", 0.4834, 0.3912, 0.8497], ["Sr", 0.7281, 0.8751, 0.3483], ["Sr", 0.3842, 0.9511, 0.4624], ["Sr", 0.2389, 0.4509, 0.9097], ["Sr", 0.8385, 0.0824, 0.5065], ["Sr", 0.3625, 0.458, 0.1978], ["O", 0.2739, 0.7522, 0.416], ["Sr", 0.4106, 0.3361, 0.4668], ["O", 0.439, 0.1369, 0.4313], ["O", 0.9449, 0.2368, 0.4069], ["Sr", 0.8188, 0.7101, 0.5365], ["O", 0.6273, 0.6348, 0.5338], ["O", 0.6486, 0.8586, 0.7628], ["O", 0.7825, 0.8967, 0.5346], ["O", 0.1014, 0.3854, 0.5233], ["Sr", 0.9735, 0.6072, 0.335], ["O", 0.5367, 0.8432, 0.3955], ["O", 0.3986, 0.5559, 0.8255], ["Sr", 0.6043, 0.1826, 0.3222], ["Sr", 0.6511, 0.2734, 0.0583], ["Sr", 0.7298, 0.2633, 0.7669], ["Sr", 0.0855, 0.6497, 0.9717], ["O", 0.4262, 0.7494, 0.6502], ["O", 0.221, 0.0027, 0.3833], ["O", 0.7508, 0.2681, 0.2102], ["Sr", 0.2379, 0.7124, 0.2244], ["O", 0.907, 0.6987, 0.9327], ["O", 0.3103, 0.3081, 0.3085], ["O", 0.9361, 0.1854, 0.0757], ["O", 0.2969, 0.2738, 0.6199], ["O", 0.1953, 0.9726, 0.6374], ["Sr", 0.4486, 0.667, 0.4673], ["Mg", 0.2178, 0.4029, 0.6214], ["Mg", 0.7728, 0.9396, 0.6901], ["Sr", 0.9653, 0.5115, 0.6048], ["O", 0.0632, 0.4475, 0.0047], ["O", 0.366, 0.8152, 0.115], ["O", 0.9879, 0.4316, 0.2457], ["O", 0.0095, 0.1284, 0.5836], ["O", 0.24, 0.1043, 0.0976], ["O", 0.2637, 0.5671, 0.0697], ["Sr", 0.519, 0.7943, 0.2116], ["Sr", 0.5792, 0.8635, 0.5886], ["O", 0.3772, 0.0182, 0.8874], ["Sr", 0.592, 0.5529, 0.0797], ["Sr", 0.1187, 0.3451, 0.3373], ["Sr", 0.1913, 0.5851, 0.4634], ["Sr", 0.1976, 0.1314, 0.5233], ["Sr", 0.685, 0.5766, 0.3366], ["Sr", 0.6909, 0.0353, 0.1181], ["Sr", 0.2873, 0.6265, 0.7139], ["O", 0.2321, 0.7611, 0.8775], ["O", 0.0313, 0.6883, 0.5311]]}, "run_times": ["r²SCAN and HSE06 on the channel's crystal in our DFT code (4 atoms): 11 s on 16 vCPUs (Intel Xeon).", "melt and quench of the insulator on the channel with PET-MAD, 10 runs (285 atoms): 1,253 to 2,667 s each on 16 vCPUs (AMD EPYC).", "r²SCAN relaxation of the stack in our DFT code, 10 runs (375 atoms): 675 to 1,711 s each on 16 vCPUs (Intel Xeon).", "melt, quench and vibrations of the glass with PET-MAD, on its energy's gradient, 6 runs (102 atoms): 2,313 to 3,398 s each on 4 vCPUs (AMD EPYC).", "r²SCAN relaxation of the glass in our DFT code, 6 runs (102 atoms): 207 to 859 s each on 16 vCPUs (Intel Xeon).", "levels of the glass in our DFT code, once with HSE06 and twice with dielectric-dependent PBE0, 6 runs (102 atoms): 410 to 645 s each on 16 vCPUs (Intel Xeon)."]}